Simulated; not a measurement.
{"formula": "Ba5Mn5O14", "space_group": "Ama2", "property": "effective masses", "method": {"name": "r²SCAN+U without spin–orbit coupling or phonons, as the bare bands' conductivity masses, averaged over each edge's carriers at 300 K", "program": "The DFT code and BoltzTraP2 26.3.1"}, "notes": ["A carrier's mass is the harmonic mean over directions.", "The distance to the next band is the least at one k-point, among the states within 0.1 eV of the edge.", "The moments are held in their order, which a real crystal may have lost at 300 K. Another order, even of nearly the same energy, can halve or double a heavy mass.", "These masses can depend strongly on the U, and with the same U two codes differed by a quarter in one of our tests. Real carriers in such a crystal may hop as small polarons, which are left out.", "The remaining notes are on the crystal's structure and ground state.", "In our tests on oxides, the gap in r²SCAN with a U missed measured ones by 0.5 eV on average, and was about as often too wide as too narrow.", "r²SCAN+U can choose the wrong magnetic order, or give one to a crystal that really has none."], "caution": "Some of these results are doubtful; see the notes after them.", "values": {"electron_mass_mₑ": 23, "electron_masses_by_direction_mₑ": {"along c": 16, "along b": 22, "along a": 42}, "electron_density_of_states_mass_mₑ": 12, "effective_density_of_conduction_states_at_300_K_per_cm3": 1e+21, "distance_to_the_next_conduction_band_of_its_spin_eV": 0.0, "hole_mass_mₑ": 7.9, "hole_masses_by_direction_mₑ": {"along c": 3.5, "along a": 18, "along b": 29}, "hole_density_of_states_mass_mₑ": 5.6, "effective_density_of_valence_states_at_300_K_per_cm3": 3.3e+20, "distance_to_the_next_valence_band_of_its_spin_eV": 0.0}, "structure": {"cell": {"a": 23.486, "b": 9.828, "c": 5.724}, "sites": [["Ba", "4b", 0.25, 0.005, 0], ["Ba", "8c", 0.0461, 0.1674, 0.496], ["Ba", "8c", 0.1406, 0.3383, 0.0056], ["Mn", "4a", 0, 0, 0.99], ["Mn", "8c", 0.1066, 0.502, 0.4994], ["Mn", "8c", 0.1926, 0.1691, 0.4951], ["O", "4b", 0.25, 0.0331, 0.5225], ["O", "4b", 0.25, 0.2518, 0.307], ["O", "8c", 0.0519, 0.4258, 0.2702], ["O", "8c", 0.0516, 0.4267, 0.7128], ["O", "8c", 0.0516, 0.1481, 0.9932], ["O", "8c", 0.1477, 0.0826, 0.2387], ["O", "8c", 0.1513, 0.3389, 0.5092], ["O", "8c", 0.1518, 0.0913, 0.7598]], "relaxed_in": "r²SCAN+U (U = 1.7 eV on Mn)", "starting_structure": "a calculated one from the Materials Project"}, "ground_state": {"method": "r²SCAN+U", "program": "dft", "energy_above_hull_meV_per_atom": 0, "magnetic_order": "antiferromagnetic"}, "notes_on_the_results": {"notes": ["The magnetic cell is twice as large as the crystal's primitive cell. That folds the bands, so the next band can be the same one, brought from another wavevector."], "on_the_method": {"known_error": "We have no test on magnets or on bands as narrow as its electrons' and holes', whose masses depend strongly on the functional and the U, and whose real carriers often hop as small polarons."}}, "run_times": {"this_property": ["r²SCAN+U single point with band energies, 9 runs (96 atoms, 30 k-points, spin-polarised): from 2.5 min (bands at 1 k-point) to 31 min (bands at 108 k-points) on 16 vCPUs, summing to 2.4 h.", "BoltzTraP2, band interpolation and Boltzmann transport (96 atoms, 36 bands, 86 irreducible k-points): 4 s on 4 vCPUs (AMD EPYC).", "Together these used 38 vCPU-hours."]}}